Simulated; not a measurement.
{"formula": "Ca3Pd4In7", "space_group": "C2/m", "property": "orbital make-up of the electronic states", "method": {"name": "r²SCAN, with Löwdin's projections of the states", "program": "our DFT code", "known_error": "In our tests on 61 crystals, our DFT code and VASP agreed within 0.05 eV on a centre and 1 point on a share nine times in ten, but another choice of orbitals often changes a share by 10 to 60% of itself, and typically moves a centre by 0.1 eV, or by 0.3 for an early metal's d and 0.7 for a metal's p."}, "notes": ["Our DFT code projects the states on free atoms' orbitals, made orthogonal by Löwdin's method, and our own script averages over energy, so counts and shares are approximate.", "A shell's centre is the mean energy of the middle 80% of its filled states, over all its element's atoms, and its marks are the means around their 10% and 90% points. Its count includes its share of the bonds, so a formally empty shell has one too.", "Energies are from the Fermi level, and states are counted down to −12 eV, or −17 for In 5s and In 5p. A shell may have gaps between its marks, so its centre is a mean and needn't be a level. Weight in a distant band can pull a mark far out, and the centre too.", "Densities of states are of both spins, and are converged to about 5%, except beside narrow peaks and in dips. Those at the Fermi level are averaged over about 0.1 eV, so beside a steep edge they take in its tail.", "The rest of the states lies in shells that aren't named, such as most elements' outer s, or in no orbital, as between the atoms. Most metals' empty p shells aren't projected on, so their neighbours' counts and shares take in part of that weight.", "The empty d shell of Ca is projected on for the shares, and not for the counts.", "The d shell of Ca is wide enough to take in part of the neighbours' states, so its weight at the Fermi level can be too high.", "These states are calculated without spin–orbit coupling, which would split In 5p."], "structure": {"cell": {"a": 16.575, "b": 4.508, "c": 9.999, "beta": 122.63}, "sites": [["Ca", "2a", 0, 0, 0], ["Ca", "4i", 0.3069, 0, 0.2997], ["Pd", "4i", 0.1177, 0, 0.8345], ["Pd", "4i", 0.3349, 0, 0.719], ["In", "2c", 0, 0, 0.5], ["In", "4i", 0.159, 0, 0.4265], ["In", "4i", 0.316, 0, 0.9709], ["In", "4i", 0.4971, 0, 0.7155]], "relaxed_in": "r²SCAN", "starting_structure": "a calculated one from the Alexandria database"}, "values": {"filled_shells": {"Pd 4d": {"electrons_per_atom": 9.4, "centre_eV": -3.12, "lower_mark_eV": -4.1, "upper_mark_eV": -2.1}, "In 5s": {"electrons_per_atom": 1.2, "centre_eV": -5.66, "lower_mark_eV": -8.3, "upper_mark_eV": -1.4}, "In 5p": {"electrons_per_atom": 2.3, "centre_eV": -2.81, "lower_mark_eV": -6.6, "upper_mark_eV": -0.4}}, "states_at_the_fermi_level_per_eV_per_atom": 0.36, "mean_states_per_eV_per_atom_in_ranges_from_the_fermi_level": {"−1.5 to 0 eV": 0.44, "−0.3 to 0 eV": 0.4, "0 to 0.3 eV": 0.38, "0 to 1.5 eV": 0.39}, "shares_at_the_fermi_level_percent": {"In 5p": 55, "Ca 3d": 17, "Pd 4d": 14, "In 5s": 7, "the rest": 7}, "states_at_the_fermi_level_per_eV_per_atom_of_its_element": {"Ca 3d": 0.29, "Pd 4d": 0.18, "In 5s": 0.05, "In 5p": 0.39}}, "ground_state": {"method": "r²SCAN", "program": "our DFT code", "energy_above_hull_meV_per_atom": 44, "magnetic_order": "none"}, "notes_on_the_results": {"notes": ["Within 1.5 eV of the Fermi level the density of states, per eV and atom and averaged over about 0.1 eV, is highest (0.47) at −0.80 eV. Within 1.5 eV of the Fermi level it is lowest (0.36) at the Fermi level."]}, "run_times": {"this_property": ["Our DFT code, r²SCAN single point with density of states, 2 runs (14 atoms, 9×9×9 k-mesh, 16×16×16 k-mesh for the density of states): 3.0 to 3.2 min each on 16 vCPUs (AMD EPYC).", "Of these, the runs added for the analysis of the shells (methods run: r²SCAN) used 52 vCPU-minutes.", "Of these, the runs added for the analysis of the Fermi level (methods run: r²SCAN) used 49 vCPU-minutes.", "A calculation may also rest on runs that weren't added for it."]}}